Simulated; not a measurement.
{"formula": "TlBiS2", "space_group": "R-3m", "property": "relaxed structure and ground state", "method": {"name": "r²SCAN+D3", "program": "dft", "in_general": "The crystal is relaxed with density functional theory in a plane-wave PAW code, using r²SCAN+D3, with spin. That is r²SCAN, a meta-GGA functional, with the D3(BJ) correction for dispersion forces. DFT starts from a learned potential's guess (PET-MAD or PET-OMat) where that lies near the starting structure, and from the starting structure too where the guess goes far. A few collinear magnetic orders are tried wherever a moment survives, and the relaxation keeps the starting symmetry unless such an order lowers it. All this is at 0 K, for perfectly ordered crystals, without zero-point energy, spin–orbit coupling or a Hubbard U. D3 adds an attraction between pairs of atoms, whose strength goes by their elements and their numbers of neighbours. It is used with Becke–Johnson damping and without its three-body term. D4 has one, but its pair terms differ too, since they depend on charges and have other fitted numbers. In the binding between layers, chains or molecules, that difference outweighed the triples in about half of 38 crystals that we compared. For some elements the pairs' strength can change abruptly with the number of neighbours, which put steps of up to 75 meV per atom in the energies of their measured crystals as we scaled the cells. Such steps turned up with Cr, Mn, Fe, Co, Ni, Ge, Mo, Tc, Ru, Pd, In, Sn, W, Re, Tl and Pb, though seldom with some of them.", "caveats": ["Spin–orbit coupling, which is left out, may narrow or close this gap. In our tests on 266 insulators with bismuth, pooled over methods from PBE and r²SCAN to hybrids and G₀W₀, it took 0.45 eV off the gap in the median, and up to 1.7."]}, "notes": ["The dispersion term of r²SCAN+D3 can change abruptly with an atom's number of neighbours. As we scaled measured crystals' cells, this put steps of up to 6 meV per atom in the energies of some with Tl. We didn't check this crystal or its elements' references for such a step. One could make its cell and energy wrong."], "structure": {"cell": {"a": 4.095, "c": 22.115}, "sites": [["Tl", "3a", 0, 0, 0], ["Bi", "3b", 0, 0, 0.5], ["S", "6c", 0, 0, 0.2375]], "relaxed_in": "r²SCAN+D3", "starting_structure": "a measured one from the Crystallography Open Database", "before_relaxation": {"space_group": "R-3m", "cell": {"a": 4.104, "c": 21.872}, "sites": [["Tl", "3a", 0, 0, 0], ["Bi", "3b", 0, 0, 0.5], ["S", "6c", 0, 0, 0.2376]]}}, "values": {"volume_Å3_per_atom": 26.77, "density_g_per_cm3": 7.4, "formation_energy_eV_per_atom": -0.506, "band_gap_eV": 0.65, "least_direct_gap_eV": 0.65, "magnetic_order": "none"}, "measured": ["Measured at 295 K: a = 4.104 Å and c = 21.872 Å (Teske and Bensch, Acta Crystallographica E, 2006; COD 2209681). The relaxed volume is 0.7% larger. In the measured cell, the relaxed fractional coordinates put every atom within 0.01 Å of its measured place."], "notes_on_the_results": {"notes": ["Relaxed TlBiS₂: space group R-3m, 4 atoms in the primitive cell, 26.77 Å³ per atom, 7.40 g/cm³", "Neighbours: Tl has 6 S at 3.18 Å [TlS₆ octahedron, angles 80 to 100°]. Bi has 6 S at 2.84 Å [BiS₆ octahedron]. S has 3 Bi at 2.84 Å and 3 Tl at 3.18 Å.", "Formation energy: −0.506 eV per atom, from hcp Tl (space group P6_3/mmc), rhombohedral Bi (space group R-3m) and orthorhombic S₈ (space group Fddd).", "Magnetism: no moments survive from a start with parallel spins.", "Band gap (r²SCAN+D3): 0.65 eV, direct, at Γ. Spin–orbit coupling, which is left out, may narrow or close this gap. In our tests on 266 insulators with bismuth, pooled over methods from PBE and r²SCAN to hybrids and G₀W₀, it took 0.45 eV off the gap in the median, and up to 1.7."]}, "run_times": {"this_calculation": ["r²SCAN+D3 single point (4 atoms, 100 k-points, spin-polarised): 3 s on 4 vCPUs (AMD EPYC).", "r²SCAN+D3 relaxation, 2 runs (4 atoms): 5 s (196 k-points, 6 steps) and 6 s (392 k-points, 5 steps) on 4 vCPUs (AMD EPYC).", "r²SCAN+D3 single point with band energies, 2 runs (4 atoms, 256 k-points): 3 s (bands at 14 k-points) and 5 s (bands at 150 k-points) on 4 vCPUs (AMD EPYC).", "s-dftd3, D3 dispersion energies at several volumes (4 atoms): 1 s on 4 vCPUs (Intel Xeon).", "Together these used 92 vCPU-seconds."]}}